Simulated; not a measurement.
{"formula": "FeCO3", "space_group": "R-3c", "property": "the elastic constants, and the bulk, shear and Young's moduli, in HSE06", "method": {"name": "small strains in HSE06, starting from the crystal as relaxed in HSE06", "program": "dft", "run_in": "HSE06", "as_run": ["The DFT code strained the relaxed crystal in HSE06. Its stresses aren't corrected for its coarse k-mesh, since we make no such correction for a magnetic insulator."], "by_quantity": ["bulk modulus: HSE06, Hill's mean"], "in_general": "The crystal is relaxed in HSE06, with D3 dispersion if its ground state is in HSE06+D3 or has layers, chains or molecules, and strained slightly along each independent direction, in its magnetic order. Each cell's atoms are relaxed on a coarse k-mesh, and r²SCAN's change of stress on a fine one corrects for that, except in magnetic, correlated or nearly gapless insulators. The moduli are Hill's means at 0 K. The DFT code relaxes the crystal and each strained cell's atoms, and gives the stresses. Our own scripts combine them and fit the constants."}, "notes": ["The DFT code strained the relaxed crystal in HSE06. Its stresses aren't corrected for its coarse k-mesh, since we make no such correction for a magnetic insulator."], "structure": {"cell": {"a": 4.691, "c": 15.465}, "sites": [["Fe", "6b", 0, 0, 0], ["C", "6a", 0, 0, 0.25], ["O", "18e", 0.2728, 0, 0.25]], "relaxed_in": "HSE06", "starting_structure": "a measured one from the Crystallography Open Database"}, "values": {"bulk_modulus_in_HSE06_in_GPa": 118, "shear_modulus_in_HSE06_in_GPa": 43, "Young's_modulus_in_HSE06_in_GPa": 116}, "notes_on_the_results": {"notes": ["Elastic constants in GPa (atoms relaxed under strains of about 1%, x along a and y in the plane of a and b, averaged over magnetic domains): C₁₁ = 215, C₁₂ = 116, C₁₃ = 74.7, C₃₃ = 140, C₄₄ = 35.8, C₁₄ = 5.9.", "A polycrystal, by Hill's mean: bulk modulus 118 GPa, shear modulus 43.3 GPa, Young's modulus 116 GPa, Poisson's ratio 0.34."]}, "run_times": {"this_calculation": ["HSE06 relaxation in a fixed cell for the elastic constants, 9 runs (20 atoms, 24 k-points, spin-polarised): from 6.9 min (2 steps) to 58 min (7 steps) on 16 vCPUs (AMD EPYC), summing to 4.0 h.", "HSE06 relaxation in a fixed cell for the elastic constants, with its SCF unconverged, 2 runs (20 atoms, 24 k-points, spin-polarised): 33 to 41 s each on 16 vCPUs (AMD EPYC).", "Together these used 64 vCPU-hours."]}}